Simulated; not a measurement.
{"material": "amorphous As₃₂Ge₁₈S₅₀", "nominal_atomic_percent": {"As": 32.0, "Ge": 18.0, "S": 50.0}, "how_its_cells_were_made": "A learned potential (a NEP) cooled 6 melts of about 100 atoms (starting temperature 1200 K) at 0.7 K/ps, under 0.3 GPa, and another, PET-MAD, annealed them. VASP, in r²SCAN+rVV10 without spin, then relaxed each glass's atoms and volume at 0 K. The melts were cooled under a load, which was chosen to bring six trial glasses near their measured densities. So fast a quench leaves more disorder than a real glass has, and the composition may really crystallise or unmix.", "cell": "Number 3 of 6. One cell's values scatter about the glass's.", "atoms_in_the_cell": {"As": 32, "Ge": 18, "S": 50}, "structure": {"method": "A learned potential's quench, last relaxed in r²SCAN+rVV10 by our DFT code.", "cubic_cell_side_angstrom": 13.922, "positions_angstrom": {"As": [[11.9, 7.43, 9.01], [9.26, 2.08, 6.71], [13.81, 2.96, 13.3], [3.81, 13.1, 11.75], [8.13, 13.81, 6.02], [10.79, 7.35, 1.1], [2.64, 11.05, 6.09], [1.55, 4.9, 13.82], [8.27, 12.59, 1.87], [10.75, 7.14, 6.83], [1.64, 13.56, 3.45], [13.74, 12.48, 4.77], [2.12, 0.42, 13.07], [0.6, 0.53, 10.32], [8.38, 7.77, 3.96], [3.67, 12.4, 4.28], [8.4, 0.76, 3.3], [11.13, 6.31, 3.33], [2.63, 11.24, 9.41], [7.46, 5.62, 3.17], [4.4, 9.31, 5.86], [2.26, 11.34, 2.56], [13.11, 7.47, 4.3], [12.72, 5.81, 6.09], [0.99, 10.29, 4.46], [11.94, 9.08, 5.81], [0.79, 13.6, 6.77], [5.69, 4.08, 9.52], [13.37, 12.93, 8.75], [2.87, 13.76, 9.5], [4.34, 5.01, 11.51], [0.15, 6.96, 7.84]], "Ge": [[8.97, 11.29, 12.83], [2.9, 2.81, 6.21], [13.14, 7.53, 0.27], [7.37, 7.04, 10.81], [11.88, 10.63, 0.77], [12.83, 0.01, 0.09], [12.62, 5.3, 11.39], [4.09, 2.72, 0.26], [10.05, 12.47, 7.89], [13.57, 1.75, 6.1], [6.27, 10.22, 1.2], [10.92, 2.9, 3.69], [6.45, 4.22, 12.43], [5.74, 2.29, 5.45], [8.72, 9.95, 9.63], [0.6, 2.75, 9.16], [5.45, 9.2, 8.93], [4.88, 8.02, 2.75]], "S": [[10.7, 9.36, 2.18], [7.15, 6.45, 5.25], [7.07, 2.81, 10.82], [0.67, 6.31, 1.46], [9.79, 12.32, 5.66], [13.41, 7.33, 11.97], [13.86, 9.63, 0.6], [2.53, 3.58, 8.26], [12.79, 3.03, 7.77], [4.16, 0.95, 6.3], [4.02, 8.0, 7.71], [9.28, 8.18, 10.81], [0.8, 12.69, 13.66], [11.9, 4.27, 13.2], [11.92, 1.17, 4.69], [9.74, 1.97, 1.98], [3.45, 2.97, 12.01], [6.63, 9.36, 3.38], [2.83, 4.03, 1.54], [6.01, 12.36, 1.61], [3.68, 0.64, 0.87], [5.59, 8.41, 11.02], [1.14, 2.92, 4.87], [8.76, 13.3, 13.74], [13.76, 9.12, 7.18], [7.81, 5.96, 12.7], [11.43, 0.14, 8.56], [7.96, 11.64, 10.87], [13.48, 1.84, 1.3], [7.1, 5.81, 8.98], [4.34, 9.16, 0.89], [12.22, 4.42, 2.74], [11.13, 5.41, 9.77], [6.38, 1.83, 3.34], [8.05, 13.37, 8.28], [2.89, 11.03, 11.67], [3.36, 7.95, 4.36], [0.64, 4.52, 10.58], [4.45, 4.12, 5.25], [7.9, 9.54, 13.82], [7.15, 2.75, 7.13], [11.06, 10.55, 12.6], [9.48, 3.75, 5.13], [4.85, 11.33, 8.79], [7.44, 9.35, 7.91], [11.76, 0.46, 12.26], [10.68, 10.52, 8.73], [5.6, 6.09, 2.0], [11.9, 12.59, 1.75], [6.28, 3.16, 0.45]]}}, "density": {"method": "The volume that VASP's r²SCAN+rVV10 gave after the learned potential's quench.", "known_error": "It was about 4% under the measured density in 32 chalcogenide glasses and films.", "g_per_cm3": 3.27}, "thermal_conductivity": {"method": "Calculated by the harmonic theory of Allen and Feldman, in r²SCAN+rVV10 without spin, by our plane-wave PAW DFT code. That relaxed the cell's atoms again at its volume, to 0.003 eV/Å, and found its force constants by perturbation theory, at 300 eV and Γ. They were interpolated to 4×4×4 wavevectors, with the long-ranged forces of the Born charges. A mode's diffusivity sums its couplings to the others by the heat flux, and we gave that sum's delta function a Gaussian's standard deviation of 0.57 meV, which is four spacings of the lower half of the modes. The modes have Bose–Einstein statistics, and the structure is frozen at every temperature. Anharmonicity, the long free paths of sound waves, any electrons' heat and a film's interfaces are left out.", "known_error": "It usually reads low, and it failed its check on changes. For about 35 chalcogenide glasses and films at room temperature, it gave a median of about 0.75 of the measured value, and 0.6 to 1.15 for eight in ten. Most bulk selenides read about 0.7, as did Ge₂Sb₂Te₅, the best-measured film, while one laboratory's films and two Te-rich glasses mostly read high. It followed the changes among bulk Ge–Ga–Se glasses, but among like tellurides it did worse than assuming none. Other temperatures are unchecked, and many such glasses soften or crystallise below 600 K.", "at_300_k_w_per_m_k": 0.18, "along_x_y_and_z_at_300_k_w_per_m_k": [0.18, 0.19, 0.17], "by_temperature_w_per_m_k": {"100 K": 0.149, "150 K": 0.165, "200 K": 0.173, "250 K": 0.177, "300 K": 0.18, "400 K": 0.183, "500 K": 0.184, "600 K": 0.185}}, "dielectric_response": {"method": "Perturbation theory in r²SCAN+rVV10 by our DFT code, on one shifted k-point, with the ions' part from the harmonic modes at Γ. One soft mode can dominate that part in a cell.", "known_error": "These weren't checked against measurements, and defect levels in a quenched cell's gap can inflate them. In 99 chalcogenide cells the electronic constant was a median 6% above that of a method in VASP, and the static one 9%.", "electronic_dielectric_constant": 6.12, "static_dielectric_constant": 8.53, "mean_born_charges_e": {"As": 0.7, "Ge": 2.65, "S": -1.4}}, "run_times": ["r²SCAN+rVV10 relaxation, perturbation theory with a field and Allen–Feldman sums in our DFT code (100 atoms): 697 s on 16 vCPUs (AMD EPYC)."]}